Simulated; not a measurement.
{"material": "amorphous Be₀.₇B₀.₃O₀.₈₄N₀.₂₁ on GaN", "family": "amorphous insulators on GaN and silicon carbide", "design": {"channel": "GaN", "host": "Be", "guest": "B", "share": 0.3, "nitrogen": 0.2}, "what": "one periodic stack of amorphous Be₀.₇B₀.₃O₀.₈₄N₀.₂₁ and GaN(0001), with two interfaces", "formula": "Be54Ga120B23H18N137O72", "method": "Quenched from the melt with the learned potential PET-MAD, and partly relaxed in r²SCAN with the channel's inner planes held. The barriers use this stack's line-up, HSE06 edges for the channel, and dielectric-dependent PBE0 edges for the vibrating glass. The channel is two mirrored halves, whose backs are capped with hydrogen and face each other across a gap.", "check_against_measurements": {"summary": "Barriers for holes were compared with 18 photoemission values from three groups, mostly of simple oxides on GaN. A change of insulator within one group's values was 0.63 eV off, against 1.03 eV for predicting no change, but among the metal oxides alone it was hardly better than predicting no change. Barriers for electrons failed the same check (1.6 eV off, no better than no change), and oxynitrides, the interface's own dipole and the other properties are unchecked.", "properties": {"barrier for holes": {"bar": "missed, with an error in a change of 0.63 eV, where 0.5 was allowed and predicting no change gives 1.03", "least_change_taken_as_resolved": "0.65 eV"}}, "failed": {"barrier for electrons": "an error in a change of 1.63 eV, against a bar of 0.50 and 1.60 for predicting no change"}}, "known_limit": "Against 12 measured cases on GaN and SiC, ten of this method's conduction edges were within about 0.8 eV, as often high as low. MgO's was about 3 eV too low, and that of an oxide of Al and Ti 1.5 eV too high. So a change in the barrier for electrons between insulators was no better than predicting none.", "caveats": ["By our own rule, a cell is partly crystallised if its cations' strongest Bragg peak is over half a perfect crystal's. Glassy ones have 0.15 to 0.4 of it, and some lie between.", "The hybrid's gaps of these glasses can miss those of real films by about 2 eV either way. Silica's is 9.9 eV against a measured 8.9 (Afanas'ev and Stesmans, 2000), and MgO's barriers on GaN are 2.3 eV for holes and 0.1 for electrons, against a measured 1.2 and 2.8 (Supardan and colleagues, 2019)."], "quench_ps": 14.7, "partly_crystallised": false, "strongest_bragg_peak_of_the_cations": 0.202, "barriers_ev": {"electrons": 3.608, "holes": 0.717}, "r2scan_gap_at_one_k_point_ev": 1.528, "largest_force_left_ev_angstrom": 0.06, "structure_from_learned_potential": {"lattice_angstrom": [[9.567, 5.524, 0.0], [-9.567, 5.524, 0.0], [0.0, 0.0, 45.802]], "sites_fractional": [["Ga", 0.9936, 0.5071, 0.6126], ["Ga", 0.178, 0.8498, 0.615], ["Ga", 0.0062, 0.0011, 0.6124], ["Ga", 0.159, 0.3422, 0.6136], ["Ga", 0.3312, 0.6688, 0.6111], ["Ga", 0.3403, 0.1744, 0.6122], ["Ga", 0.506, 0.4968, 0.6111], ["Ga", 0.6624, 0.8351, 0.6125], ["Ga", 0.5043, 0.0052, 0.6117], ["Ga", 0.6728, 0.3321, 0.6097], ["Ga", 0.8303, 0.6697, 0.614], ["Ga", 0.8416, 0.1581, 0.6139], ["N", 0.1653, 0.6732, 0.6003], ["N", 0.3377, 0.0064, 0.5973], ["N", 0.1693, 0.1764, 0.6007], ["N", 0.3342, 0.5, 0.6007], ["N", 0.4962, 0.8339, 0.5975], ["N", 0.5061, 0.3345, 0.5959], ["N", 0.6643, 0.67, 0.5986], ["N", 0.8358, 0.9927, 0.5976], ["N", 0.6769, 0.1656, 0.5991], ["N", 0.8311, 0.505, 0.5977], ["N", 0.0047, 0.8334, 0.6002], ["N", 0.9948, 0.3377, 0.5989], ["Ga", 0.1662, 0.6683, 0.5564], ["Ga", 0.3335, 0.0003, 0.5556], ["Ga", 0.1672, 0.168, 0.5565], ["Ga", 0.3336, 0.4997, 0.5562], ["Ga", 0.5, 0.8337, 0.5554], ["Ga", 0.5004, 0.333, 0.5545], ["Ga", 0.6669, 0.6677, 0.556], ["Ga", 0.8333, 0.9986, 0.5556], ["Ga", 0.6681, 0.1659, 0.5559], ["Ga", 0.8331, 0.5011, 0.5554], ["Ga", 0.0008, 0.8329, 0.5567], ["Ga", 0.9986, 0.3335, 0.5561], ["N", 0.0, 0.5, 0.5419], ["N", 0.1667, 0.8333, 0.5419], ["N", 0.0, 0.0, 0.5419], ["N", 0.1667, 0.3333, 0.5419], ["N", 0.3333, 0.6667, 0.5419], ["N", 0.3333, 0.1667, 0.5419], ["N", 0.5, 0.5, 0.5419], ["N", 0.6667, 0.8333, 0.5419], ["N", 0.5, 0.0, 0.5419], ["N", 0.6667, 0.3333, 0.5419], ["N", 0.8333, 0.6667, 0.5419], ["N", 0.8333, 0.1667, 0.5419], ["Ga", 0.0, 0.5, 0.4992], ["Ga", 0.1667, 0.8333, 0.4992], ["Ga", 0.0, 0.0, 0.4992], ["Ga", 0.1667, 0.3333, 0.4992], ["Ga", 0.3333, 0.6667, 0.4992], ["Ga", 0.3333, 0.1667, 0.4992], ["Ga", 0.5, 0.5, 0.4992], ["Ga", 0.6667, 0.8333, 0.4992], ["Ga", 0.5, 0.0, 0.4992], ["Ga", 0.6667, 0.3333, 0.4992], ["Ga", 0.8333, 0.6667, 0.4992], ["Ga", 0.8333, 0.1667, 0.4992], ["N", 0.1667, 0.6667, 0.4852], ["N", 0.3333, 1.0, 0.4852], ["N", 0.1667, 0.1667, 0.4852], ["N", 0.3333, 0.5, 0.4852], ["N", 0.5, 0.8333, 0.4852], ["N", 0.5, 0.3333, 0.4852], ["N", 0.6667, 0.6667, 0.4852], ["N", 0.8333, 1.0, 0.4852], ["N", 0.6667, 0.1667, 0.4852], ["N", 0.8333, 0.5, 0.4852], ["N", 0.0, 0.8333, 0.4852], ["N", 1.0, 0.3333, 0.4852], ["Ga", 0.1667, 0.6667, 0.4425], ["Ga", 0.3333, 1.0, 0.4425], ["Ga", 0.1667, 0.1667, 0.4425], ["Ga", 0.3333, 0.5, 0.4425], ["Ga", 0.5, 0.8333, 0.4425], ["Ga", 0.5, 0.3333, 0.4425], ["Ga", 0.6667, 0.6667, 0.4425], ["Ga", 0.8333, 1.0, 0.4425], ["Ga", 0.6667, 0.1667, 0.4425], ["Ga", 0.8333, 0.5, 0.4425], ["Ga", 0.0, 0.8333, 0.4425], ["Ga", 1.0, 0.3333, 0.4425], ["N", 0.0, 0.5, 0.4285], ["N", 0.1667, 0.8333, 0.4285], ["N", 0.0, 0.0, 0.4285], ["N", 0.1667, 0.3333, 0.4285], ["N", 0.3333, 0.6667, 0.4285], ["N", 0.3333, 0.1667, 0.4285], ["N", 0.5, 0.5, 0.4285], ["N", 0.6667, 0.8333, 0.4285], ["N", 0.5, 0.0, 0.4285], ["N", 0.6667, 0.3333, 0.4285], ["N", 0.8333, 0.6667, 0.4285], ["N", 0.8333, 0.1667, 0.4285], ["Ga", 0.0, 0.5, 0.3858], ["Ga", 0.1667, 0.8333, 0.3858], ["Ga", 0.0, 0.0, 0.3858], ["Ga", 0.1667, 0.3333, 0.3858], ["Ga", 0.3333, 0.6667, 0.3858], ["Ga", 0.3333, 0.1667, 0.3858], ["Ga", 0.5, 0.5, 0.3858], ["Ga", 0.6667, 0.8333, 0.3858], ["Ga", 0.5, 0.0, 0.3858], ["Ga", 0.6667, 0.3333, 0.3858], ["Ga", 0.8333, 0.6667, 0.3858], ["Ga", 0.8333, 0.1667, 0.3858], ["N", 0.1667, 0.6667, 0.3718], ["N", 0.3333, 1.0, 0.3718], ["N", 0.1667, 0.1667, 0.3718], ["N", 0.3333, 0.5, 0.3718], ["N", 0.5, 0.8333, 0.3718], ["N", 0.5, 0.3333, 0.3718], ["N", 0.6667, 0.6667, 0.3718], ["N", 0.8333, 1.0, 0.3718], ["N", 0.6667, 0.1667, 0.3718], ["N", 0.8333, 0.5, 0.3718], ["N", 0.0, 0.8333, 0.3718], ["N", 1.0, 0.3333, 0.3718], ["H", 0.3333, 1.0, 0.3495], ["H", 0.1667, 0.1667, 0.3495], ["H", 0.3333, 0.5, 0.3495], ["H", 0.5, 0.8333, 0.3495], ["H", 0.6667, 0.6667, 0.3495], ["H", 0.6667, 0.1667, 0.3495], ["H", 0.8333, 0.5, 0.3495], ["H", 0.0, 0.8333, 0.3495], ["H", 1.0, 0.3333, 0.3495], ["Ga", 0.9874, 0.4945, 0.9991], ["Ga", 0.1633, 0.8269, 0.0007], ["Ga", 0.9973, 0.0002, 0.0072], ["Ga", 0.1563, 0.3273, 0.0002], ["Ga", 0.3279, 0.6684, 0.0004], ["Ga", 0.3369, 0.182, 0.9986], ["Ga", 0.4817, 0.4766, 0.9992], ["Ga", 0.6542, 0.8224, 0.9982], ["Ga", 0.5101, 0.0016, 0.9973], ["Ga", 0.6653, 0.3315, 0.0027], ["Ga", 0.8223, 0.6614, 0.0007], ["Ga", 0.8271, 0.1711, 0.9985], ["N", 0.1584, 0.6585, 0.0146], ["N", 0.3342, 0.0027, 0.0092], ["N", 0.1654, 0.164, 0.0155], ["N", 0.3266, 0.4982, 0.0126], ["N", 0.4954, 0.8294, 0.0146], ["N", 0.5021, 0.3301, 0.0171], ["N", 0.6528, 0.655, 0.0131], ["N", 0.826, 0.9967, 0.0114], ["N", 0.6644, 0.1659, 0.0155], ["N", 0.8295, 0.5014, 0.0152], ["N", 0.9963, 0.8308, 0.0137], ["N", 0.9939, 0.3332, 0.0142], ["Ga", 0.1656, 0.6644, 0.057], ["Ga", 0.3352, 0.0017, 0.055], ["Ga", 0.1687, 0.168, 0.0579], ["Ga", 0.3333, 0.5006, 0.0561], ["Ga", 0.4995, 0.8331, 0.0566], ["Ga", 0.5009, 0.3335, 0.0582], ["Ga", 0.6641, 0.6645, 0.0561], ["Ga", 0.83, 0.9999, 0.0566], ["Ga", 0.6661, 0.1662, 0.0571], ["Ga", 0.8333, 0.5, 0.0573], ["Ga", 0.9997, 0.8315, 0.0574], ["Ga", 0.9991, 0.3337, 0.0565], ["N", 0.0, 0.5, 0.0707], ["N", 0.1667, 0.8333, 0.0707], ["N", 0.0, 0.0, 0.0707], ["N", 0.1667, 0.3333, 0.0707], ["N", 0.3333, 0.6667, 0.0707], ["N", 0.3333, 0.1667, 0.0707], ["N", 0.5, 0.5, 0.0707], ["N", 0.6667, 0.8333, 0.0707], ["N", 0.5, 0.0, 0.0707], ["N", 0.6667, 0.3333, 0.0707], ["N", 0.8333, 0.6667, 0.0707], ["N", 0.8333, 0.1667, 0.0707], ["Ga", 0.0, 0.5, 0.1134], ["Ga", 0.1667, 0.8333, 0.1134], ["Ga", 0.0, 0.0, 0.1134], ["Ga", 0.1667, 0.3333, 0.1134], ["Ga", 0.3333, 0.6667, 0.1134], ["Ga", 0.3333, 0.1667, 0.1134], ["Ga", 0.5, 0.5, 0.1134], ["Ga", 0.6667, 0.8333, 0.1134], ["Ga", 0.5, 0.0, 0.1134], ["Ga", 0.6667, 0.3333, 0.1134], ["Ga", 0.8333, 0.6667, 0.1134], ["Ga", 0.8333, 0.1667, 0.1134], ["N", 0.1667, 0.6667, 0.1274], ["N", 0.3333, 1.0, 0.1274], ["N", 0.1667, 0.1667, 0.1274], ["N", 0.3333, 0.5, 0.1274], ["N", 0.5, 0.8333, 0.1274], ["N", 0.5, 0.3333, 0.1274], ["N", 0.6667, 0.6667, 0.1274], ["N", 0.8333, 1.0, 0.1274], ["N", 0.6667, 0.1667, 0.1274], ["N", 0.8333, 0.5, 0.1274], ["N", 0.0, 0.8333, 0.1274], ["N", 1.0, 0.3333, 0.1274], ["Ga", 0.1667, 0.6667, 0.1701], ["Ga", 0.3333, 1.0, 0.1701], ["Ga", 0.1667, 0.1667, 0.1701], ["Ga", 0.3333, 0.5, 0.1701], ["Ga", 0.5, 0.8333, 0.1701], ["Ga", 0.5, 0.3333, 0.1701], ["Ga", 0.6667, 0.6667, 0.1701], ["Ga", 0.8333, 1.0, 0.1701], ["Ga", 0.6667, 0.1667, 0.1701], ["Ga", 0.8333, 0.5, 0.1701], ["Ga", 0.0, 0.8333, 0.1701], ["Ga", 1.0, 0.3333, 0.1701], ["N", 0.0, 0.5, 0.1841], ["N", 0.1667, 0.8333, 0.1841], ["N", 0.0, 0.0, 0.1841], ["N", 0.1667, 0.3333, 0.1841], ["N", 0.3333, 0.6667, 0.1841], ["N", 0.3333, 0.1667, 0.1841], ["N", 0.5, 0.5, 0.1841], ["N", 0.6667, 0.8333, 0.1841], ["N", 0.5, 0.0, 0.1841], ["N", 0.6667, 0.3333, 0.1841], ["N", 0.8333, 0.6667, 0.1841], ["N", 0.8333, 0.1667, 0.1841], ["Ga", 0.0, 0.5, 0.2268], ["Ga", 0.1667, 0.8333, 0.2268], ["Ga", 0.0, 0.0, 0.2268], ["Ga", 0.1667, 0.3333, 0.2268], ["Ga", 0.3333, 0.6667, 0.2268], ["Ga", 0.3333, 0.1667, 0.2268], ["Ga", 0.5, 0.5, 0.2268], ["Ga", 0.6667, 0.8333, 0.2268], ["Ga", 0.5, 0.0, 0.2268], ["Ga", 0.6667, 0.3333, 0.2268], ["Ga", 0.8333, 0.6667, 0.2268], ["Ga", 0.8333, 0.1667, 0.2268], ["N", 0.1667, 0.6667, 0.2408], ["N", 0.3333, 1.0, 0.2408], ["N", 0.1667, 0.1667, 0.2408], ["N", 0.3333, 0.5, 0.2408], ["N", 0.5, 0.8333, 0.2408], ["N", 0.5, 0.3333, 0.2408], ["N", 0.6667, 0.6667, 0.2408], ["N", 0.8333, 1.0, 0.2408], ["N", 0.6667, 0.1667, 0.2408], ["N", 0.8333, 0.5, 0.2408], ["N", 0.0, 0.8333, 0.2408], ["N", 1.0, 0.3333, 0.2408], ["H", 0.3333, 1.0, 0.2631], ["H", 0.1667, 0.1667, 0.2631], ["H", 0.3333, 0.5, 0.2631], ["H", 0.5, 0.8333, 0.2631], ["H", 0.6667, 0.6667, 0.2631], ["H", 0.6667, 0.1667, 0.2631], ["H", 0.8333, 0.5, 0.2631], ["H", 0.0, 0.8333, 0.2631], ["H", 1.0, 0.3333, 0.2631], ["N", 0.661, 0.8075, 0.7272], ["O", 0.7778, 0.3254, 0.9167], ["Be", 0.8632, 0.5079, 0.7298], ["O", 0.8819, 0.7224, 0.8499], ["Be", 0.7686, 0.1897, 0.7074], ["O", 0.4148, 0.4261, 0.8687], ["O", 0.2882, 0.1599, 0.8615], ["O", 0.224, 0.9356, 0.6545], ["O", 0.7697, 0.4034, 0.7568], ["Be", 0.9469, 0.1909, 0.8487], ["O", 0.426, 0.7817, 0.6954], ["B", 0.6389, 0.9205, 0.9018], ["B", 0.7958, 0.3392, 0.9479], ["N", 0.0585, 0.5127, 0.8452], ["O", 0.2916, 0.362, 0.9187], ["B", 0.4376, 0.9323, 0.822], ["Be", 0.0586, 0.9096, 0.8036], ["B", 0.9919, 0.7553, 0.7217], ["Be", 0.8699, 0.1163, 0.7519], ["Be", 0.1359, 0.6111, 0.7349], ["Be", 0.7189, 0.508, 0.7752], ["O", 0.6414, 0.1585, 0.7791], ["B", 0.3696, 0.0436, 0.6607], ["O", 0.868, 0.3074, 0.6856], ["O", 0.1142, 0.3872, 0.6542], ["Be", 0.4774, 0.361, 0.8043], ["O", 0.6058, 0.6114, 0.6917], ["B", 0.2329, 0.7489, 0.9458], ["O", 0.7093, 0.823, 0.8236], ["Be", 0.7687, 0.5535, 0.8576], ["B", 0.1011, 0.6205, 0.8229], ["O", 0.523, 0.3378, 0.9147], ["O", 0.0251, 0.3255, 0.913], ["Be", 0.8854, 0.2958, 0.8986], ["Be", 0.7416, 0.7389, 0.9441], ["O", 0.9798, 0.9434, 0.8749], ["Be", 0.2322, 0.5433, 0.7651], ["N", 0.6454, 0.04, 0.6949], ["B", 0.1562, 0.5374, 0.8659], ["O", 0.8314, 0.6779, 0.9603], ["Be", 0.5058, 0.0377, 0.7638], ["Be", 0.4199, 0.7965, 0.7675], ["N", 0.1379, 0.2905, 0.9608], ["O", 0.3317, 0.6864, 0.6524], ["O", 0.084, 0.4604, 0.7526], ["O", 0.3369, 0.7287, 0.9598], ["O", 0.1764, 0.0288, 0.7091], ["O", 0.625, 0.8574, 0.6513], ["O", 0.9359, 0.9201, 0.7926], ["N", 0.4047, 0.1905, 0.6512], ["Be", 0.4211, 0.152, 0.8518], ["O", 0.8475, 0.9544, 0.6882], ["O", 0.6375, 0.575, 0.8464], ["Be", 0.7514, 0.7189, 0.8343], ["N", 0.3885, 0.3225, 0.9656], ["Be", 0.2748, 0.9216, 0.7744], ["O", 0.6657, 0.3283, 0.6527], ["B", 0.306, 0.6813, 0.6828], ["Be", 0.1829, 0.408, 0.9051], ["N", 0.2347, 0.7673, 0.9153], ["O", 0.105, 0.9313, 0.8357], ["Be", 0.1878, 0.3641, 0.6805], ["N", 0.5782, 0.9874, 0.9608], ["O", 0.2301, 0.3063, 0.7385], ["Be", 0.8938, 0.3934, 0.848], ["Be", 0.7286, 0.9886, 0.6714], ["O", 0.7083, 0.9102, 0.8772], ["N", 0.8773, 0.1128, 0.6523], ["Be", 0.6389, 0.8731, 0.7594], ["O", 0.0021, 0.1097, 0.7401], ["O", 0.3639, 0.0314, 0.7509], ["B", 0.764, 0.2691, 0.765], ["O", 0.5333, 0.8937, 0.8303], ["Be", 0.4779, 0.8353, 0.6604], ["B", 0.0079, 0.8453, 0.8594], ["O", 0.7545, 0.5162, 0.8898], ["Be", 0.0732, 0.4988, 0.6699], ["B", 0.7028, 0.0785, 0.9463], ["O", 0.8221, 0.0787, 0.8267], ["O", 0.2815, 0.6907, 0.7534], ["N", 0.0111, 0.6542, 0.738], ["N", 0.8033, 0.666, 0.6542], ["O", 0.6607, 0.3265, 0.9616], ["N", 0.5424, 0.4616, 0.6518], ["Be", 0.0074, 0.684, 0.7744], ["Be", 0.6595, 0.3545, 0.8982], ["O", 0.6282, 0.7695, 0.9585], ["Be", 0.8164, 0.8611, 0.7152], ["O", 0.0282, 0.9987, 0.6543], ["Be", 0.8273, 0.9579, 0.8038], ["B", 0.1118, 0.7586, 0.9023], ["O", 0.1146, 0.8172, 0.8752], ["O", 0.0969, 0.2081, 0.8516], ["Be", 0.8915, 0.804, 0.7686], ["B", 0.4973, 0.5339, 0.8501], ["O", 0.4196, 0.0579, 0.6934], ["Be", 0.56, 0.8899, 0.716], ["Be", 0.8147, 0.4046, 0.6731], ["Be", 0.4919, 0.5789, 0.7715], ["O", 0.1787, 0.5927, 0.6949], ["O", 0.8153, 0.5055, 0.6977], ["N", 0.4735, 0.9908, 0.6524], ["B", 0.9265, 0.0233, 0.6645], ["O", 0.7724, 0.0081, 0.7754], ["B", 0.2691, 0.3217, 0.9485], ["Be", 0.3181, 0.0438, 0.72], ["Be", 0.1126, 0.932, 0.6784], ["O", 0.5246, 0.275, 0.823], ["O", 0.5309, 0.7445, 0.7802], ["N", 0.2466, 0.5581, 0.8867], ["N", 0.93, 0.8362, 0.7336], ["B", 0.5873, 0.667, 0.7192], ["O", 0.5305, 0.9228, 0.7477], ["O", 0.3336, 0.3455, 0.8161], ["O", 0.1202, 0.8512, 0.7814], ["Be", 0.5137, 0.8263, 0.9473], ["Be", 0.5395, 0.7512, 0.8153], ["B", 0.3548, 0.4805, 0.8109], ["Be", 0.2759, 0.2877, 0.849], ["O", 0.9205, 0.4793, 0.959], ["Be", 0.4155, 0.366, 0.8997], ["Be", 0.9028, 0.6385, 0.6766], ["O", 0.0699, 0.2532, 0.6985], ["B", 0.6711, 0.5884, 0.6645], ["Be", 0.9593, 0.2502, 0.673], ["O", 0.1251, 0.749, 0.9626], ["O", 0.5845, 0.2469, 0.8686], ["N", 0.439, 0.5921, 0.8299], ["Be", 0.5255, 0.3259, 0.9472], ["O", 0.5657, 0.4804, 0.7823], ["O", 0.4007, 0.914, 0.792], ["O", 0.0232, 0.7739, 0.6913], ["Be", 0.9574, 0.6429, 0.9492], ["Be", 0.468, 0.493, 0.6776], ["O", 0.8724, 0.2925, 0.7884], ["Be", 0.9994, 0.2733, 0.9444], ["O", 0.5062, 0.8187, 0.9104], ["Be", 0.2181, 0.877, 0.8449], ["Be", 0.7675, 0.1317, 0.7972], ["Be", 0.1198, 0.0798, 0.8592], ["O", 0.725, 0.0364, 0.9184], ["Be", 0.6917, 0.94, 0.8431], ["B", 0.5297, 0.0391, 0.6815], ["O", 0.0325, 0.5792, 0.7961], ["Be", 0.3479, 0.4305, 0.7244], ["O", 0.2037, 0.7494, 0.8284], ["O", 0.8436, 0.6552, 0.7801], ["O", 0.3834, 0.994, 0.8405], ["O", 0.3326, 0.4401, 0.691], ["Be", 0.0513, 0.9968, 0.7298], ["B", 0.5331, 0.3189, 0.6539], ["B", 0.6317, 0.3155, 0.8427], ["O", 0.3242, 0.5027, 0.7828], ["O", 0.9835, 0.6924, 0.9159], ["O", 0.7698, 0.4218, 0.8388], ["O", 0.4832, 0.5609, 0.736], ["B", 0.105, 0.2309, 0.7263], ["O", 0.8774, 0.2673, 0.8652], ["O", 0.9671, 0.5247, 0.6532], ["Be", 0.3398, 0.7176, 0.9009], ["N", 0.8265, 0.2137, 0.9576], ["Be", 0.9894, 0.4385, 0.7788], ["Be", 0.8302, 0.8792, 0.8887], ["O", 0.8105, 0.2108, 0.7398], ["O", 0.7826, 0.7623, 0.9115], ["Be", 0.8327, 0.6543, 0.905]]}, "structure_after_r2scan": {"lattice_angstrom": [[9.567, 5.524, 0.0], [-9.567, 5.524, 0.0], [0.0, 0.0, 45.802]], "sites_fractional": [["Ga", 0.9953, 0.5077, 0.6127], ["Ga", 0.1797, 0.8507, 0.6153], ["Ga", 0.0071, 0.0009, 0.6126], ["Ga", 0.1605, 0.3426, 0.6138], ["Ga", 0.3328, 0.6694, 0.6113], ["Ga", 0.341, 0.1747, 0.6125], ["Ga", 0.5073, 0.4972, 0.6113], ["Ga", 0.6641, 0.8357, 0.6126], ["Ga", 0.5058, 0.0052, 0.6119], ["Ga", 0.6743, 0.3325, 0.6099], ["Ga", 0.8322, 0.6697, 0.6139], ["Ga", 0.8436, 0.1583, 0.6141], ["N", 0.167, 0.6739, 0.6003], ["N", 0.3392, 0.0074, 0.5974], ["N", 0.1699, 0.1765, 0.6006], ["N", 0.3355, 0.5006, 0.6005], ["N", 0.4977, 0.8343, 0.5974], ["N", 0.5074, 0.3349, 0.5959], ["N", 0.6656, 0.6702, 0.5985], ["N", 0.8372, 0.9928, 0.5975], ["N", 0.6785, 0.1663, 0.5991], ["N", 0.8324, 0.5045, 0.5975], ["N", 0.0065, 0.8342, 0.5999], ["N", 0.9966, 0.3385, 0.5989], ["Ga", 0.1663, 0.6685, 0.5567], ["Ga", 0.3337, 0.0004, 0.5557], ["Ga", 0.1673, 0.1682, 0.5567], ["Ga", 0.3336, 0.4997, 0.5564], ["Ga", 0.5002, 0.8338, 0.5556], ["Ga", 0.5006, 0.3331, 0.5547], ["Ga", 0.667, 0.6678, 0.5561], ["Ga", 0.8335, 0.9986, 0.5557], ["Ga", 0.6684, 0.1661, 0.5561], ["Ga", 0.8332, 0.501, 0.5555], ["Ga", 0.0011, 0.833, 0.5568], ["Ga", 0.9987, 0.3336, 0.5563], ["N", 0.0, 0.5, 0.5419], ["N", 0.1667, 0.8333, 0.5419], ["N", 0.0, 0.0, 0.5419], ["N", 0.1667, 0.3333, 0.5419], ["N", 0.3333, 0.6667, 0.5419], ["N", 0.3333, 0.1667, 0.5419], ["N", 0.5, 0.5, 0.5419], ["N", 0.6667, 0.8333, 0.5419], ["N", 0.5, 0.0, 0.5419], ["N", 0.6667, 0.3333, 0.5419], ["N", 0.8333, 0.6667, 0.5419], ["N", 0.8333, 0.1667, 0.5419], ["Ga", 0.0, 0.5, 0.4992], ["Ga", 0.1667, 0.8333, 0.4992], ["Ga", 0.0, 0.0, 0.4992], ["Ga", 0.1667, 0.3333, 0.4992], ["Ga", 0.3333, 0.6667, 0.4992], ["Ga", 0.3333, 0.1667, 0.4992], ["Ga", 0.5, 0.5, 0.4992], ["Ga", 0.6667, 0.8333, 0.4992], ["Ga", 0.5, 0.0, 0.4992], ["Ga", 0.6667, 0.3333, 0.4992], ["Ga", 0.8333, 0.6667, 0.4992], ["Ga", 0.8333, 0.1667, 0.4992], ["N", 0.1667, 0.6667, 0.4852], ["N", 0.3333, 1.0, 0.4852], ["N", 0.1667, 0.1667, 0.4852], ["N", 0.3333, 0.5, 0.4852], ["N", 0.5, 0.8333, 0.4852], ["N", 0.5, 0.3333, 0.4852], ["N", 0.6667, 0.6667, 0.4852], ["N", 0.8333, 1.0, 0.4852], ["N", 0.6667, 0.1667, 0.4852], ["N", 0.8333, 0.5, 0.4852], ["N", 0.0, 0.8333, 0.4852], ["N", 1.0, 0.3333, 0.4852], ["Ga", 0.1667, 0.6667, 0.4425], ["Ga", 0.3333, 1.0, 0.4425], ["Ga", 0.1667, 0.1667, 0.4425], ["Ga", 0.3333, 0.5, 0.4425], ["Ga", 0.5, 0.8333, 0.4425], ["Ga", 0.5, 0.3333, 0.4425], ["Ga", 0.6667, 0.6667, 0.4425], ["Ga", 0.8333, 1.0, 0.4425], ["Ga", 0.6667, 0.1667, 0.4425], ["Ga", 0.8333, 0.5, 0.4425], ["Ga", 0.0, 0.8333, 0.4425], ["Ga", 1.0, 0.3333, 0.4425], ["N", 0.0, 0.5, 0.4285], ["N", 0.1667, 0.8333, 0.4285], ["N", 0.0, 0.0, 0.4285], ["N", 0.1667, 0.3333, 0.4285], ["N", 0.3333, 0.6667, 0.4285], ["N", 0.3333, 0.1667, 0.4285], ["N", 0.5, 0.5, 0.4285], ["N", 0.6667, 0.8333, 0.4285], ["N", 0.5, 0.0, 0.4285], ["N", 0.6667, 0.3333, 0.4285], ["N", 0.8333, 0.6667, 0.4285], ["N", 0.8333, 0.1667, 0.4285], ["Ga", 0.0, 0.5, 0.3858], ["Ga", 0.1667, 0.8333, 0.3858], ["Ga", 0.0, 0.0, 0.3858], ["Ga", 0.1667, 0.3333, 0.3858], ["Ga", 0.3333, 0.6667, 0.3858], ["Ga", 0.3333, 0.1667, 0.3858], ["Ga", 0.5, 0.5, 0.3858], ["Ga", 0.6667, 0.8333, 0.3858], ["Ga", 0.5, 0.0, 0.3858], ["Ga", 0.6667, 0.3333, 0.3858], ["Ga", 0.8333, 0.6667, 0.3858], ["Ga", 0.8333, 0.1667, 0.3858], ["N", 0.1667, 0.6667, 0.3718], ["N", 0.3333, 1.0, 0.3718], ["N", 0.1667, 0.1667, 0.3718], ["N", 0.3333, 0.5, 0.3718], ["N", 0.5, 0.8333, 0.3718], ["N", 0.5, 0.3333, 0.3718], ["N", 0.6667, 0.6667, 0.3718], ["N", 0.8333, 1.0, 0.3718], ["N", 0.6667, 0.1667, 0.3718], ["N", 0.8333, 0.5, 0.3718], ["N", 0.0, 0.8333, 0.3718], ["N", 1.0, 0.3333, 0.3718], ["H", 0.3333, 1.0, 0.3495], ["H", 0.1667, 0.1667, 0.3495], ["H", 0.3333, 0.5, 0.3495], ["H", 0.5, 0.8333, 0.3495], ["H", 0.6667, 0.6667, 0.3495], ["H", 0.6667, 0.1667, 0.3495], ["H", 0.8333, 0.5, 0.3495], ["H", 0.0, 0.8333, 0.3495], ["H", 1.0, 0.3333, 0.3495], ["Ga", 0.9891, 0.4958, 0.9987], ["Ga", 0.1647, 0.8276, 0.0005], ["Ga", 0.9993, 0.0012, 0.0068], ["Ga", 0.1575, 0.3282, 0.9999], ["Ga", 0.3293, 0.6694, 0.0001], ["Ga", 0.3385, 0.1831, 0.9984], ["Ga", 0.4829, 0.4776, 0.9987], ["Ga", 0.6556, 0.8226, 0.9979], ["Ga", 0.512, 0.0019, 0.9969], ["Ga", 0.6667, 0.3322, 0.0023], ["Ga", 0.8238, 0.6619, 0.0003], ["Ga", 0.8286, 0.172, 0.9983], ["N", 0.1601, 0.6594, 0.0146], ["N", 0.3354, 0.0034, 0.0093], ["N", 0.1672, 0.1652, 0.0155], ["N", 0.3281, 0.4991, 0.0125], ["N", 0.4969, 0.8299, 0.0145], ["N", 0.5038, 0.3313, 0.0169], ["N", 0.6544, 0.6554, 0.0131], ["N", 0.8275, 0.9973, 0.0116], ["N", 0.6658, 0.1668, 0.0155], ["N", 0.8309, 0.502, 0.0151], ["N", 0.9977, 0.8314, 0.0137], ["N", 0.9953, 0.3342, 0.0142], ["Ga", 0.1657, 0.6643, 0.0568], ["Ga", 0.3354, 0.0019, 0.0547], ["Ga", 0.1689, 0.1681, 0.0577], ["Ga", 0.3335, 0.5008, 0.0558], ["Ga", 0.4996, 0.8331, 0.0563], ["Ga", 0.5012, 0.3337, 0.0579], ["Ga", 0.6641, 0.6644, 0.0558], ["Ga", 0.8299, 0.9999, 0.0563], ["Ga", 0.6661, 0.1664, 0.0569], ["Ga", 0.8333, 0.5, 0.057], ["Ga", 0.9998, 0.8314, 0.0572], ["Ga", 0.9992, 0.334, 0.0563], ["N", 0.0, 0.5, 0.0707], ["N", 0.1667, 0.8333, 0.0707], ["N", 0.0, 0.0, 0.0707], ["N", 0.1667, 0.3333, 0.0707], ["N", 0.3333, 0.6667, 0.0707], ["N", 0.3333, 0.1667, 0.0707], ["N", 0.5, 0.5, 0.0707], ["N", 0.6667, 0.8333, 0.0707], ["N", 0.5, 0.0, 0.0707], ["N", 0.6667, 0.3333, 0.0707], ["N", 0.8333, 0.6667, 0.0707], ["N", 0.8333, 0.1667, 0.0707], ["Ga", 0.0, 0.5, 0.1134], ["Ga", 0.1667, 0.8333, 0.1134], ["Ga", 0.0, 0.0, 0.1134], ["Ga", 0.1667, 0.3333, 0.1134], ["Ga", 0.3333, 0.6667, 0.1134], ["Ga", 0.3333, 0.1667, 0.1134], ["Ga", 0.5, 0.5, 0.1134], ["Ga", 0.6667, 0.8333, 0.1134], ["Ga", 0.5, 0.0, 0.1134], ["Ga", 0.6667, 0.3333, 0.1134], ["Ga", 0.8333, 0.6667, 0.1134], ["Ga", 0.8333, 0.1667, 0.1134], ["N", 0.1667, 0.6667, 0.1274], ["N", 0.3333, 1.0, 0.1274], ["N", 0.1667, 0.1667, 0.1274], ["N", 0.3333, 0.5, 0.1274], ["N", 0.5, 0.8333, 0.1274], ["N", 0.5, 0.3333, 0.1274], ["N", 0.6667, 0.6667, 0.1274], ["N", 0.8333, 1.0, 0.1274], ["N", 0.6667, 0.1667, 0.1274], ["N", 0.8333, 0.5, 0.1274], ["N", 0.0, 0.8333, 0.1274], ["N", 1.0, 0.3333, 0.1274], ["Ga", 0.1667, 0.6667, 0.1701], ["Ga", 0.3333, 1.0, 0.1701], ["Ga", 0.1667, 0.1667, 0.1701], ["Ga", 0.3333, 0.5, 0.1701], ["Ga", 0.5, 0.8333, 0.1701], ["Ga", 0.5, 0.3333, 0.1701], ["Ga", 0.6667, 0.6667, 0.1701], ["Ga", 0.8333, 1.0, 0.1701], ["Ga", 0.6667, 0.1667, 0.1701], ["Ga", 0.8333, 0.5, 0.1701], ["Ga", 0.0, 0.8333, 0.1701], ["Ga", 1.0, 0.3333, 0.1701], ["N", 0.0, 0.5, 0.1841], ["N", 0.1667, 0.8333, 0.1841], ["N", 0.0, 0.0, 0.1841], ["N", 0.1667, 0.3333, 0.1841], ["N", 0.3333, 0.6667, 0.1841], ["N", 0.3333, 0.1667, 0.1841], ["N", 0.5, 0.5, 0.1841], ["N", 0.6667, 0.8333, 0.1841], ["N", 0.5, 0.0, 0.1841], ["N", 0.6667, 0.3333, 0.1841], ["N", 0.8333, 0.6667, 0.1841], ["N", 0.8333, 0.1667, 0.1841], ["Ga", 0.0, 0.5, 0.2268], ["Ga", 0.1667, 0.8333, 0.2268], ["Ga", 0.0, 0.0, 0.2268], ["Ga", 0.1667, 0.3333, 0.2268], ["Ga", 0.3333, 0.6667, 0.2268], ["Ga", 0.3333, 0.1667, 0.2268], ["Ga", 0.5, 0.5, 0.2268], ["Ga", 0.6667, 0.8333, 0.2268], ["Ga", 0.5, 0.0, 0.2268], ["Ga", 0.6667, 0.3333, 0.2268], ["Ga", 0.8333, 0.6667, 0.2268], ["Ga", 0.8333, 0.1667, 0.2268], ["N", 0.1667, 0.6667, 0.2408], ["N", 0.3333, 1.0, 0.2408], ["N", 0.1667, 0.1667, 0.2408], ["N", 0.3333, 0.5, 0.2408], ["N", 0.5, 0.8333, 0.2408], ["N", 0.5, 0.3333, 0.2408], ["N", 0.6667, 0.6667, 0.2408], ["N", 0.8333, 1.0, 0.2408], ["N", 0.6667, 0.1667, 0.2408], ["N", 0.8333, 0.5, 0.2408], ["N", 0.0, 0.8333, 0.2408], ["N", 1.0, 0.3333, 0.2408], ["H", 0.3333, 1.0, 0.2631], ["H", 0.1667, 0.1667, 0.2631], ["H", 0.3333, 0.5, 0.2631], ["H", 0.5, 0.8333, 0.2631], ["H", 0.6667, 0.6667, 0.2631], ["H", 0.6667, 0.1667, 0.2631], ["H", 0.8333, 0.5, 0.2631], ["H", 0.0, 0.8333, 0.2631], ["H", 1.0, 0.3333, 0.2631], ["N", 0.6666, 0.8083, 0.7269], ["O", 0.7805, 0.325, 0.9164], ["Be", 0.8669, 0.5068, 0.7296], ["O", 0.8854, 0.7217, 0.8501], ["Be", 0.774, 0.1912, 0.7075], ["O", 0.4171, 0.425, 0.8685], ["O", 0.2918, 0.1584, 0.8614], ["O", 0.2279, 0.9357, 0.6545], ["O", 0.7739, 0.401, 0.7564], ["Be", 0.9507, 0.1893, 0.8484], ["O", 0.43, 0.7834, 0.6951], ["B", 0.6434, 0.9196, 0.9017], ["B", 0.7989, 0.3397, 0.9475], ["N", 0.0642, 0.5064, 0.844], ["O", 0.2927, 0.3597, 0.9184], ["B", 0.4422, 0.9307, 0.8219], ["Be", 0.0636, 0.9077, 0.8032], ["B", 0.9966, 0.753, 0.7214], ["Be", 0.8764, 0.1151, 0.7518], ["Be", 0.14, 0.6089, 0.7354], ["Be", 0.7234, 0.5048, 0.7751], ["O", 0.6477, 0.157, 0.779], ["B", 0.374, 0.0447, 0.6607], ["O", 0.8738, 0.3094, 0.6855], ["O", 0.1172, 0.3879, 0.6542], ["Be", 0.4815, 0.3582, 0.804], ["O", 0.6114, 0.613, 0.6912], ["B", 0.236, 0.7502, 0.9456], ["O", 0.7138, 0.8213, 0.8235], ["Be", 0.7712, 0.5517, 0.8575], ["B", 0.1062, 0.6165, 0.8223], ["O", 0.5259, 0.3399, 0.9146], ["O", 0.0261, 0.322, 0.9124], ["Be", 0.8868, 0.2939, 0.898], ["Be", 0.7438, 0.7388, 0.9437], ["O", 0.9854, 0.9439, 0.8749], ["Be", 0.2389, 0.5417, 0.7647], ["N", 0.6499, 0.0417, 0.6947], ["B", 0.1608, 0.5351, 0.8654], ["O", 0.834, 0.679, 0.9602], ["Be", 0.5117, 0.0369, 0.7638], ["Be", 0.425, 0.7949, 0.7674], ["N", 0.1396, 0.291, 0.9605], ["O", 0.3387, 0.6886, 0.6521], ["O", 0.0905, 0.4574, 0.7523], ["O", 0.3397, 0.7288, 0.9597], ["O", 0.1809, 0.0253, 0.7091], ["O", 0.6298, 0.859, 0.6513], ["O", 0.9403, 0.9173, 0.7923], ["N", 0.4073, 0.1916, 0.6512], ["Be", 0.4238, 0.15, 0.8514], ["O", 0.8532, 0.9574, 0.6884], ["O", 0.6409, 0.5728, 0.8462], ["Be", 0.7552, 0.7167, 0.8341], ["N", 0.3902, 0.3226, 0.9654], ["Be", 0.2803, 0.9217, 0.7743], ["O", 0.6684, 0.3292, 0.6526], ["B", 0.3105, 0.682, 0.6827], ["Be", 0.1847, 0.4064, 0.9047], ["N", 0.2382, 0.7683, 0.9153], ["O", 0.1089, 0.9292, 0.8354], ["Be", 0.1925, 0.3686, 0.6807], ["N", 0.5809, 0.9873, 0.9606], ["O", 0.2394, 0.3033, 0.7376], ["Be", 0.8978, 0.3912, 0.8472], ["Be", 0.7342, 0.9898, 0.6716], ["O", 0.7133, 0.9113, 0.877], ["N", 0.8825, 0.1145, 0.6522], ["Be", 0.6447, 0.8718, 0.7592], ["O", 0.0091, 0.1093, 0.7399], ["O", 0.3702, 0.032, 0.7509], ["B", 0.7699, 0.2679, 0.7648], ["O", 0.5383, 0.893, 0.8302], ["Be", 0.4831, 0.8369, 0.6606], ["B", 0.0127, 0.8448, 0.8592], ["O", 0.758, 0.5171, 0.8898], ["Be", 0.0738, 0.4985, 0.6701], ["B", 0.7059, 0.0782, 0.9461], ["O", 0.8273, 0.0771, 0.8263], ["O", 0.2878, 0.6888, 0.7529], ["N", 0.0161, 0.652, 0.7375], ["N", 0.8068, 0.6658, 0.6539], ["O", 0.6628, 0.3276, 0.9614], ["N", 0.5455, 0.4627, 0.6516], ["Be", 0.0122, 0.6816, 0.7739], ["Be", 0.6624, 0.3559, 0.898], ["O", 0.6306, 0.7694, 0.9584], ["Be", 0.8227, 0.8614, 0.715], ["O", 0.0313, 0.9978, 0.6541], ["Be", 0.8321, 0.9553, 0.8034], ["B", 0.116, 0.7602, 0.9022], ["O", 0.1195, 0.8173, 0.8751], ["O", 0.1007, 0.2072, 0.8515], ["Be", 0.8956, 0.8014, 0.7682], ["B", 0.5007, 0.5327, 0.8499], ["O", 0.4249, 0.0608, 0.6932], ["Be", 0.5649, 0.8909, 0.716], ["Be", 0.8163, 0.4041, 0.6733], ["Be", 0.498, 0.5767, 0.7713], ["O", 0.1831, 0.5915, 0.6943], ["O", 0.8174, 0.5048, 0.6976], ["N", 0.4772, 0.9921, 0.6523], ["B", 0.9317, 0.0247, 0.6645], ["O", 0.7783, 0.0065, 0.775], ["B", 0.2706, 0.3213, 0.948], ["Be", 0.3239, 0.044, 0.7201], ["Be", 0.1176, 0.9299, 0.6789], ["O", 0.5278, 0.2713, 0.8227], ["O", 0.5366, 0.7432, 0.78], ["N", 0.2492, 0.5571, 0.8868], ["N", 0.9348, 0.8339, 0.7332], ["B", 0.5929, 0.6681, 0.7191], ["O", 0.5359, 0.9223, 0.7477], ["O", 0.3385, 0.3438, 0.8159], ["O", 0.1255, 0.8501, 0.781], ["Be", 0.5157, 0.8269, 0.9468], ["Be", 0.5441, 0.749, 0.8151], ["B", 0.3594, 0.4791, 0.8106], ["Be", 0.28, 0.2864, 0.8487], ["O", 0.9238, 0.4807, 0.9588], ["Be", 0.4179, 0.3661, 0.8993], ["Be", 0.9064, 0.6373, 0.6763], ["O", 0.0757, 0.2553, 0.6985], ["B", 0.6747, 0.5898, 0.6644], ["Be", 0.9645, 0.2512, 0.6731], ["O", 0.1281, 0.7514, 0.9625], ["O", 0.5876, 0.2477, 0.8687], ["N", 0.4428, 0.5903, 0.8296], ["Be", 0.5282, 0.3274, 0.9468], ["O", 0.5705, 0.4774, 0.7821], ["O", 0.4045, 0.9116, 0.792], ["O", 0.0271, 0.7718, 0.6909], ["Be", 0.9609, 0.6449, 0.9488], ["Be", 0.4729, 0.4971, 0.6774], ["O", 0.8791, 0.2909, 0.7882], ["Be", 0.0005, 0.2725, 0.9438], ["O", 0.51, 0.8194, 0.9102], ["Be", 0.2219, 0.8743, 0.8445], ["Be", 0.7741, 0.1306, 0.797], ["Be", 0.124, 0.0794, 0.8588], ["O", 0.7304, 0.034, 0.9188], ["Be", 0.696, 0.9392, 0.8426], ["B", 0.5345, 0.0408, 0.6814], ["O", 0.0385, 0.5772, 0.7954], ["Be", 0.3558, 0.4306, 0.7241], ["O", 0.2069, 0.7458, 0.8286], ["O", 0.8478, 0.6526, 0.7796], ["O", 0.3872, 0.9916, 0.8405], ["O", 0.3382, 0.4451, 0.6909], ["Be", 0.057, 0.9949, 0.7302], ["B", 0.5359, 0.3201, 0.6538], ["B", 0.635, 0.3139, 0.8426], ["O", 0.3298, 0.5003, 0.7823], ["O", 0.9872, 0.6945, 0.9158], ["O", 0.7733, 0.4207, 0.8387], ["O", 0.4903, 0.5602, 0.7357], ["B", 0.1123, 0.2303, 0.7261], ["O", 0.8783, 0.2643, 0.8649], ["O", 0.9695, 0.526, 0.653], ["Be", 0.3408, 0.7165, 0.9005], ["N", 0.8283, 0.214, 0.9575], ["Be", 0.9976, 0.4359, 0.7788], ["Be", 0.8358, 0.8812, 0.8883], ["O", 0.8169, 0.2096, 0.7397], ["O", 0.787, 0.7642, 0.9113], ["Be", 0.8374, 0.6565, 0.9043]]}, "definitions": "The barrier for holes is the channel's valence edge less the insulator's, and that for electrons is the insulator's conduction edge less the channel's. By our own rule, the glass's valence edge passes over one filled level for every 20 anions, which in oxides usually puts it 0.2 to 0.7 eV under the highest, and with nitrogen can put it further. Its conduction edge passes over up to as many empty levels that are spread over fewer than ten atoms.", "run_times": ["r²SCAN and HSE06 on the channel's crystal (4 atoms): 11 s on 16 vCPUs (Intel Xeon).", "melt, quench and vibrations of the glass with PET-MAD, 6 runs (151 atoms): 2,880 to 4,145 s each on 4 vCPUs (AMD EPYC).", "r²SCAN relaxation of the glass in the DFT code, 6 runs (151 atoms): 141 to 444 s each on 16 vCPUs (Intel Xeon).", "levels of the glass in the DFT code, once with HSE06 and twice with dielectric-dependent PBE0, 6 runs (151 atoms): 191 to 449 s each on 16 vCPUs (Intel Xeon).", "melt and quench of the insulator on the channel with PET-MAD, 10 runs (334 atoms): 776 to 3,225 s each on 16 vCPUs (AMD EPYC, Intel Xeon).", "r²SCAN relaxation of the stack in the DFT code, 10 runs (424 atoms): 281 to 1,135 s each on 16 vCPUs (Intel Xeon)."]}